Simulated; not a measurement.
{"subject": "Segregation of Zr to the coincidence interface of Cu(111) with N-terminated TiN(111)", "series": ["Guests at the coincidence interface of Cu(111) with N-terminated TiN(111), in which the guest changes", "Zr at the interfaces of Cu (fcc), in which the other material or the faces that meet changes"], "method": "Plane-wave PAW r²SCAN, at a cutoff of 510 eV, with no spin–orbit coupling, zero-point energy or entropy. The periodic cell has 147 sites and one guest for every 0.66 nm² of the interface, 8.8 Å from its images. Its size is fixed, and its second interface, whose atoms are held, is 14.0 Å away across the Cu. The learned potential PET-MAD proposed forms at the interface from 19 starts. r²SCAN relaxed 3 of those forms, mostly the likeliest to be lowest. The perfect crystal, in a cell of 108 sites, was searched likewise. The starts had the guest both on sites and in holes, and an atom that it replaces goes to the perfect crystal. A guest beside a vacancy wasn't tried, and a large one may lie lower there. Nor was it tried on the sites of the TiN or inside that, where it may lie lower. Relaxations ran to 0.015 eV/Å, looser than the program's default, on 6 k-points with a Gaussian smearing of 0.25 eV. Each energy is a single point on 36 k-points, at a smearing of 0.15 eV, with a search for lower electronic states, extrapolated to no smearing. In those the program solves a few k-points and interpolates to the rest, which isn't its default, and the search's trials take a coarser mesh. The other cells' meshes are about as dense. The other methods are such single points on r²SCAN's lowest structures, scaled to their own volume of Cu: PBEsol (480 eV, lengths × 0.9964) and RPBE (480 eV, lengths × 1.0269). Neighbours are an element's atoms up to 1.25 times as far as its nearest. A segregation energy is a form's energy less that of the guest's lowest form in the perfect crystal, so a negative one means that the interface binds it. Whether the guest would dissolve or precipitate isn't tested.", "known_errors": "In our tests on 6 cases at interfaces, twice the area moved the lowest segregation energy by 0.04 eV on average (8% of the mean size, and at most 0.11 eV), and the change in the work of separation by 0.07 eV on average (8% of the mean size, and at most 0.18 eV). Harder searches on other potentials found a form over 0.05 eV lower, in the bulk or at the interface, in none of 20 random cases, and on the faces in 4 of 20. None of those tests had a compound wire or SiO2. ", "lab_check": "Too few measurements could be compared to pass or fail our segregation energies at interfaces. Against the only one, a loosely measured enthalpy at Al's interface with Al₂O₃, r²SCAN bound the guest too weakly, by 57% of the measured size.", "clean_interface": {"method": "r²SCAN", "surface_cells_of_wire_and_partner": [4, 3], "angle_between_their_shortest_lattice_vectors_deg": 30.0, "wire_strain_percent": 0, "partner_principal_strains_percent": [-2.4, -2.4], "wire_thickness_A": 14.0, "partner_thickness_A": 8.9, "wire_atoms_in_a_full_layer": 12, "wire_atoms_added_at_the_interface": 0, "wires_outer_layers": [{"atoms": 12, "spacing_from_the_partners_first_layer_A": 1.69}], "pairs_across_the_interface": {"Cu-N": {"shortest_A": 1.9, "within_2.44_A": {"pairs_per_nm2": 31.6, "mean_A": 2.13}}, "Cu-Ti": {"shortest_A": 2.81, "within_3.5_A": {"pairs_per_nm2": 27.1, "mean_A": 3.06}}}, "work_of_separation_J_m2": 2.07, "work_of_parting_one_layer_within_the_wire_J_m2": 3.47, "found_by": "learned potentials' searches over translations and the number of the wire's atoms, with the lowest forms relaxed in r²SCAN. The orientation and termination were chosen, and the interface was kept sharp."}, "doubts": ["Some of these results are doubtful; see the notes after them."], "in_the_perfect_crystal": [{"form": "in place of Cu", "r²SCAN": {"site_without_the_guest": {"neighbours": "12 Cu at a mean 2.53 Å", "Voronoi_volume_A3": 11.4}, "guest_to_neighbours_A": {"Cu": [2.63, 2.63, 2.63, 2.63, 2.63, 2.63, 2.63, 2.63, 2.63, 2.63, 2.63, 2.63]}, "guest_Voronoi_volume_A3": 12.9, "largest_move_of_the_host_A": 0.11, "guest_Bader_charge_e": 1.51}}], "at_the_interface": [{"form": "in place of Cu, 0.5 Å from the plane", "such_places_per_nm2": 13.55, "r²SCAN": {"site_without_the_guest": {"neighbours": "2 N at a mean 2.17 Å, 9 Cu at a mean 2.53 Å and 3 Ti at a mean 3.28 Å", "Voronoi_volume_A3": 10.9}, "guest_off_that_site_A": 0.73, "guest_to_neighbours_A": {"N": [2.09, 2.1, 2.2], "Cu": [2.59, 2.65, 2.66, 2.68, 2.71, 2.79, 2.81, 2.87, 2.94]}, "guest_Voronoi_volume_A3": 11.6, "largest_move_of_the_host_A": 0.68, "guest_Bader_charge_e": 1.94, "segregation_energy_eV": -2.65}}, {"form": "in place of Cu, 2.9 Å from the plane (the roomiest site)", "such_places_per_nm2": 4.52, "r²SCAN": {"site_without_the_guest": {"neighbours": "12 Cu at a mean 2.53 Å", "Voronoi_volume_A3": 11.5}, "guest_to_neighbours_A": {"Cu": [2.61, 2.61, 2.61, 2.62, 2.62, 2.62, 2.63, 2.63, 2.63, 2.67, 2.67, 2.67]}, "guest_Voronoi_volume_A3": 12.9, "largest_move_of_the_host_A": 0.13, "guest_Bader_charge_e": 1.53, "segregation_energy_eV": 0.04}}], "lowest_form": {"segregation_energy_eV": {"r²SCAN": -2.65, "PBEsol": -2.76, "RPBE": -2.78}, "agreement": "The methods agree on the sign. In r²SCAN, PBEsol and RPBE the interface binds the guest. They span 0.13 eV, or 5% of the largest."}, "cohesion": {"method": "The cell is parted between its two materials by 13 Å of vacuum, with a dipole correction, and relaxed. The change in the work of separation is the guest's energy on the faces less that in its lowest form at the interface (Rice and Wang's measure), so a positive one strengthens it and a negative one embrittles it. This is ideal brittle parting, with no plasticity, and it matters only as far as the guest gathers there. r²SCAN relaxed 5 of the potential's forms on the faces. The two materials stay joined at the cell's second interface.", "lab_check": "This sort missed its lab check, of the sign of a guest's effect on adhesion. With the guest in the lowest form that counted on either face, r²SCAN (in some cases r²SCAN+rVV10) had the right sign in 12 of 13 cases where it lowers a measured adhesion, and in 6 of 11 where it raises one (3 of 11 before we found values on oxides' faces unsound, and stopped counting them). With the guest kept on the wire's face those were 9 of 13 and 9 of 11. Most of the measurements are loose, and a bare face can be far more reactive than a real one.", "with_the_guest_on_the_face_of_the_wire": {"form": "in place of Cu, 0.5 Å beyond the outermost plane of the face of Cu", "r²SCAN": {"site_without_the_guest": {"neighbours": "9 Cu at a mean 2.52 Å"}, "guest_off_that_site_A": 0.45, "guest_to_neighbours_A": {"Cu": [2.64, 2.64, 2.64, 2.64, 2.64, 2.64, 2.84, 2.84, 2.84]}, "largest_move_of_the_host_A": 0.08, "guest_Bader_charge_e": 1.45, "change_in_work_function_eV": -0.44, "segregation_energy_eV": -0.36}, "change_in_work_of_separation_eV_per_guest": {"r²SCAN": 2.29, "PBEsol": 2.45, "RPBE": 2.79}, "at_this_coverage": {"r²SCAN": {"J_m2": 0.55, "percent_of_the_clean_work": 26.7}}, "agreement": "The methods agree on the sign. In r²SCAN, PBEsol and RPBE it raises the work of this parting, which isn't the easiest. They span 0.50 eV, or 18% of the largest."}, "with_the_guest_on_the_face_of_the_other_material": {"form": "added, 1.2 Å beyond the outermost plane of the face of TiN", "r²SCAN": {"guest_to_neighbours_A": {"N": [1.96, 1.96, 1.96]}, "largest_move_of_the_host_A": 0.27, "guest_Bader_charge_e": 2.11, "change_in_work_function_eV": -4.15, "segregation_energy_eV": -4.58}, "change_in_work_of_separation_eV_per_guest": {"r²SCAN": -1.93, "RPBE": -0.97}, "at_this_coverage": {"r²SCAN": {"J_m2": -0.47, "percent_of_the_clean_work": -22.5}}}}, "structure": {"about": "The lowest form at the interface, relaxed in r²SCAN, in Å, from the guest outwards. The interface is normal to z.", "cell": [[7.585, 4.379, 0.0], [-7.585, 4.379, 0.0], [0.0, 0.0, 22.909]], "atoms": "Zr 0.00 0.00 0.00; N 0.71 -1.44 1.34; N 0.71 1.46 1.33; N -1.77 0.01 1.31; Cu -2.54 0.00 -0.53; Cu 1.36 -2.23 -0.44; Cu 1.39 2.23 -0.44; Cu -1.26 2.31 -0.49; Cu -1.27 -2.34 -0.50; Cu 2.74 0.00 -0.49; Cu -1.09 0.76 -2.48; Cu 0.17 -1.47 -2.46; Cu 1.46 0.73 -2.45; Ti 1.57 0.02 2.52; Ti -1.01 -1.48 2.45; Ti -1.01 1.51 2.44; N 3.20 0.01 1.39; N -1.84 -2.89 1.33; N -1.83 2.92 1.33; Cu -2.33 -1.45 -2.49; N -0.17 0.02 3.71; Cu 0.18 2.90 -2.47; Cu 2.68 -1.44 -2.48; Ti 1.53 -2.90 2.41; Ti 1.53 2.93 2.41; Ti -3.50 0.01 2.36; Cu -3.72 -2.17 -0.42; Cu -3.75 2.16 -0.45; Cu -3.63 0.75 -2.50; Cu -2.40 2.95 -2.47; Cu -1.06 -3.69 -2.49; N 2.37 -1.46 3.71; N 2.37 1.49 3.71; Cu -0.99 -0.72 -4.52; N -0.16 -2.91 3.70; N -0.17 2.94 3.70; Cu 0.28 1.46 -4.52; Cu 4.03 0.75 -2.43; N -4.37 -1.45 1.33; N -4.37 1.47 1.32; N -2.70 -1.44 3.69; N -2.70 1.47 3.69; Cu 1.53 -0.72 -4.52; Ti 4.06 -1.45 2.34; Ti 4.06 1.48 2.35; Cu -4.96 -0.01 -0.16; Cu 5.16 -0.02 -0.19; Ti 0.66 -1.44 4.95; Ti 0.66 1.47 4.95; Ti -1.85 0.02 4.93; Cu -2.27 1.48 -4.54; Cu 0.28 -2.92 -4.52; Cu 2.82 1.47 -4.50; Cu -4.86 -1.43 -2.43; Cu -3.52 -0.72 -4.53; Cu -2.24 -2.91 -4.52; Ti 3.19 0.02 4.93; Cu -0.99 3.64 -4.53; Ti -1.86 -2.90 4.92; Ti -1.86 2.94 4.92; Cu 4.06 -0.71 -4.52; N 4.89 0.01 3.69; N 1.50 0.02 6.16; N -5.21 0.02 3.69; N -1.03 -1.45 6.16; N -1.03 1.48 6.16; Cu 0.36 0.01 -6.58; Cu -6.11 0.72 -2.43; Ti -4.38 -1.45 4.91; Ti -4.38 1.48 4.91; Cu -4.79 1.47 -4.53; Cu -2.17 0.01 -6.58; N 1.50 -2.90 6.15; Cu -0.90 -2.18 -6.57; N 1.50 2.94 6.15; Cu -0.90 2.20 -6.57; Ti 6.59 0.02 2.34; N -6.89 0.02 1.38; N -3.56 0.02 6.15; Cu 1.63 2.20 -6.56; Cu 1.62 -2.18 -6.57; Cu 2.89 0.02 -6.57; Cu -7.43 -0.01 -0.47; Ti -0.20 0.02 7.47; N 4.03 -1.44 6.15; N 4.03 1.48 6.15; Cu -6.04 -0.72 -4.50; Cu -3.43 -2.18 -6.57; Cu -3.44 2.21 -6.58; Ti 2.32 -1.45 7.47; Ti 2.32 1.48 7.47; Ti -0.21 -2.90 7.47; Ti -0.21 2.93 7.47; Cu -4.70 0.01 -6.57; Ti -2.74 -1.45 7.47; Ti -2.74 1.48 7.47; Ti -6.93 0.02 4.92; Cu 5.42 0.01 -6.57; N -1.89 0.02 8.41; Cu -0.81 0.74 -8.62; N 0.63 1.48 8.55; N 0.63 -1.44 8.56; Cu 0.45 -1.45 -8.61; Cu 1.71 0.75 -8.63; Ti 4.85 0.02 7.47; N 6.55 0.02 6.15; Cu -2.08 -1.45 -8.62; N 3.16 0.02 8.41; Cu 0.45 2.93 -8.62; Ti -5.26 0.02 7.47; N -1.89 -2.90 8.55; Cu 2.97 -1.45 -8.63; N -1.89 2.94 8.56; Cu -3.35 0.75 -8.63; Cu -2.07 2.93 -8.61; Cu -0.82 -3.63 -8.63; Cu 4.25 0.74 -8.62; N -4.42 1.48 8.55; N -4.42 -1.44 8.56; Cu -7.22 0.01 -6.58; Cu -4.61 -1.45 -8.61; Cu 0.61 0.02 10.16; Cu -0.62 -2.19 10.16; Cu -0.62 2.23 10.16; Cu -5.87 0.75 -8.62; Cu -1.89 0.02 10.31; Cu 1.91 -2.15 10.16; Cu 1.91 2.19 10.16; Cu -0.72 -0.73 -10.66; Cu 3.16 0.02 10.31; Cu 0.54 1.47 -10.71; Cu 1.79 -0.71 -10.67; Cu -3.14 -2.15 10.16; Cu -3.15 2.19 10.16; N -6.95 0.02 8.41; Cu -1.98 1.49 -10.66; Cu 0.55 -2.89 -10.66; Cu -4.45 0.02 10.16; Cu -3.26 -0.72 -10.67; Cu 3.08 1.49 -10.66; Cu -1.99 -2.90 -10.71; Cu -0.73 3.67 -10.67; Cu 4.34 -0.73 -10.66; Cu 5.67 0.02 10.16; Cu -4.51 1.48 -10.71; Cu -5.77 -0.72 -10.65; Cu -6.95 0.02 10.31"}, "notes_on_the_results": {"doubts": ["A form that counts at the interface moves three or more of the host's atoms by over 0.6 Å in this narrow cell, so its energy may depend on the coverage. ", "In its lowest form at the interface the two sides have sheared by 0.5 Å, which one atom couldn't do to a wide interface, so its energy depends on the cell's coverage."]}, "run_times": ["relaxations with the learned potential PET-MAD, which propose the guest's sites, 3 runs (108 to 147 atoms): 88 to 240 s each on 16 vCPUs (AMD EPYC, Intel Xeon).", "r²SCAN relaxation, 10 runs (108 to 147 atoms): 95 to 4,351 s each on 8 vCPUs (AMD EPYC, Intel Xeon).", "r²SCAN single point, with a search for lower electronic states, in the DFT code (108 atoms): 36 s on one H200.", "r²SCAN single point, with a search for lower electronic states, in the DFT code, 6 runs (108 to 148 atoms): 693 to 1,981 s each on 16 vCPUs (AMD EPYC, Intel Xeon).", "PBEsol stresses of the perfect crystal, for its lattice, in the DFT code (1 atoms): 4 s on 16 vCPUs (AMD EPYC).", "PBEsol single point, with a search for lower electronic states, in the DFT code, 5 runs (108 to 148 atoms): 367 to 781 s each on 16 vCPUs (AMD EPYC, Intel Xeon).", "PBEsol single point, with a search for lower electronic states, in the DFT code, 2 runs (108 to 147 atoms): 22 to 31 s each on one H200.", "RPBE stresses of the perfect crystal, for its lattice, in the DFT code (1 atoms): 5 s on 16 vCPUs (AMD EPYC).", "RPBE single point, with a search for lower electronic states, in the DFT code, 5 runs (108 to 148 atoms): 314 to 1,420 s each on 16 vCPUs (Intel Xeon).", "RPBE single point, with a search for lower electronic states, in the DFT code (108 atoms): 30 s on one H100.", "r²SCAN single point, with a search for lower electronic states, in the DFT code, 2 runs (147 atoms): 46 to 67 s each on one H100.", "RPBE single point, with a search for lower electronic states, in the DFT code, 2 runs (147 atoms): 29 to 37 s each on one H200.", "r²SCAN relaxation (147 atoms): 27 s on one H100.", "r²SCAN relaxation, 7 runs (147 to 148 atoms): 270 to 799 s each on 16 vCPUs (AMD EPYC, Intel Xeon).", "PBEsol single point, with a search for lower electronic states, in the DFT code (147 atoms): 39 s on one H100."]}